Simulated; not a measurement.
{"formula": "BaNi2Ga", "space_group": "P6_3/mmc", "property": "optical response and colour of a metal", "method": {"name": "r²SCAN", "program": "dft", "known_error": "In our tests on 21 metals, its reflectance near 633 nm missed the measured one by 4 percentage points in the median, but by 19 to 28 in copper, TiN and AuAl₂, and in an earlier test by 38 in VN."}, "notes": ["The spectrum is that of independent particles, without local fields or spin–orbit coupling. The free electrons' damping isn't calculated, but taken as 0.1 eV. The transitions between bands are smeared by 0.1 eV, and their lifetimes, which would smooth peaks and dips, are left out.", "A reflectance is a flat surface's at normal incidence, and the colour is that of its mirror reflection in daylight. They and ε are means over polarisations. The film is free-standing and has that mean ε, and the sunlight is AM1.5G. The sphere is far smaller than the wavelength, and a value for a range is a mean over photon energy. The dip is the lowest clear local minimum from 390 to 750 nm, and its place is only rough.", "The lowest plasmon is taken as the first energy at which ε₁ rises through zero with an ε₂ under 2, or under 5 if that zero is sharp. The strongest peak of energy loss can lie far higher. Over 8 eV ε₁ often grazes zero, so the plasmon can be many eV wide, and another zero could have counted. Its energy hasn't been tested against measurement."], "values": {"unscreened_plasma_energy_of_free_electrons_eV": 3.83, "least_unscreened_plasma_energy_over_polarisations_eV": 1.63, "polarisation_of_plasmon_and_onset": "across c", "lowest_plasmon_eV": 10.14, "interband_onset_eV": null, "reflectance_percent": {"450 nm": 48, "550 nm": 48, "633 nm": 50, "650 nm": 51}, "permittivity_at_633_nm": {"ε1": -1.3, "ε2": 12}, "dip_in_reflectance": {"wavelength_nm": 570, "reflectance_percent": 47}, "interband_ε2": {"0.5 eV": 56, "0.75 eV": 20, "1 eV": 13, "1.25 eV": 11, "1.5 eV": 14, "2 eV": 12, "3 eV": 10, "5 eV": 4.9}, "plasmonic_quality_−ε1/ε2_at_633_nm": 0.11, "colour_CIELAB": {"L*": 75, "a*": -1, "b*": 0, "C*": 1}, "sunlight_absorbed_by_an_opaque_piece_percent": 44, "daylight_through_a_10_nm_film_percent": 35, "width_of_hyperbolic_range_eV": 0.02, "absorption_of_a_small_sphere_in_water_um2_per_um3": {"400 to 700 nm": 22, "700 to 1350 nm": 7.2}, "mean_interband_ε2_from_800_to_2500_nm": 19}, "structure": {"cell": {"a": 4.188, "c": 10.967}, "sites": [["Ba", "2c", "1/3", "2/3", 0.25], ["Ni", "4f", "1/3", "2/3", 0.5229], ["Ga", "2a", 0, 0, 0]], "relaxed_in": "r²SCAN", "starting_structure": "a guess, made by putting other elements into a known structure and scaling its cell"}, "ground_state": {"method": "r²SCAN", "program": "dft", "energy_above_hull_meV_per_atom": 0, "magnetic_order": "none"}, "notes_on_the_results": {"notes": ["The free electrons' plasma energy is 3.83 eV (4.5 across c and 1.6 along c). The plasmon is given for light polarised across c, where the crystal conducts best. That polarisation's ε₁ first rises through zero at 3.99 eV, but with an ε₂ of 3.6 that is too damped to count as a plasmon. With such a loss a zero counts only if its width is under a fifth of its energy, and this one's width is 0.98 eV. The lowest zero that is sharp, or has little loss, is the plasmon at 10.14 eV. By axis, the lowest plasmons are: none under 8 eV (a zero at 3.99 eV is too damped) across c and 7.06 eV (a zero at 0.23 eV is too damped) along c.", "Up to 8 eV, the mean ε₂ of the transitions between bands has local peaks of 15 at 1.6 eV, 5.1 at 5.1 eV and 4.9 at 7.5 eV. For light polarised across c, the ε₂ of the transitions between bands is already over 1 at 0.3 eV, the lowest energy that is looked at, so no onset is given. A clear window, in which it stays under 1 just above the plasmon, is looked for only where the plasmon lies under 5 eV.", "At 633 nm, by axis, ε is −4.5 + 12i across c and 5.2 + 12i along c. Depending on the polarisation, it reflects 54% across c and 40% along c, a contrast of 14 points.", "Between 0.5 and 5 eV, a small sphere of it in water absorbs with its most prominent peak at 3.76 eV, where its cross-section for each volume is 86 μm² per μm³ and ε is −2.1 + 3.3i for the polarisation that absorbs most. The sphere's plasmon needs ε₁ near −3.5 and a small ε₂.", "From 0.86 eV to 3.02 eV, ε₁ is negative for one polarisation and positive for another, and that is the widest of several such stretches. But to count as hyperbolic it has to be larger in size than ε₂ in both, and no such range is 0.05 eV wide. Within that stretch it comes nearest at 1.19 eV, where ε is −15 + 14i across c and 8.3 + 8.1i along c."]}, "run_times": {"this_property": ["r²SCAN single point with independent-particle optics (8 atoms, 484 k-points, 138 bands, k·p interpolation between the k-points): 53 s on 4 vCPUs (AMD EPYC)."]}}